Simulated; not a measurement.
{"fragment": "Ti(CH3)2Cp2", "formula": "TiC12H16", "covered_by": "N(CH3)2*, 7 in the cell, or 3.9 a nm²", "abbreviations": {"Cp": "cyclopentadienyl, C5H5"}, "face": "C54-TiSi₂(111)", "about": "Part of a network of reactions for the thermal atomic layer deposition of TiSi2 on itself. The slab was cut from the crystal at rev-vdW-DF2's lattice (a = 4.805, b = 8.267, c = 8.541 Å), and is 6.9 Å thick, with its lowest 42% of atoms held and Si outermost. In rev-vdW-DF2 it had the lowest surface energy of 26 endings of 9 low-index faces that aren't polar, each in its smallest cell, at chemical potentials midway between those of the film's equilibria with its two neighbouring solids. In rev-vdW-DF2's tests of this slab with Cl, CO and an adatom, a finer k-mesh than the energies' moved an energy of adsorption by up to 0.01 eV (1.1%), a wider cell (where the site was the same) by 0.006 eV (0.5%), and more held layers by 0.04 eV (3.5%), where the percentages are of those energies' mean size. The film is taken to be this form of the crystal, though it may grow in another, or be amorphous.", "method": "Plane-wave PAW DFT in our DFT code. rev-vdW-DF2 made the structures and vibrations, from starts that learned potentials proposed, and r²SCAN+rVV10, optB88-vdW and RPBE are single points on those structures. optB88-vdW is close kin to rev-vdW-DF2, so their agreement shows little. RPBE has no dispersion, so it binds large fragments too weakly, to the slab and to each other. A star marks what is adsorbed. Energies are electronic, with no zero-point energy unless they say so. PET-MAD ran with D3 dispersion. The slab is Ti32Si64, with its lowest 40 atoms held, in a cell of 1.82 nm² by 30 Å, with a dipole correction. Its k-mesh is 2×2 shifted for structures and 2×2 shifted for energies, which are extrapolated from a Gaussian smearing of 0.2 eV. Each energy had a search for lower electronic states. rev-vdW-DF2's also tested for a magnet, and the other methods have spin only where it found one. In a bond or a structure the slab's atoms are marked (s) and the layer's (l), and z is from the slab's highest atom under the layer alone. Atoms count as bonded within 1.22 times the sum of their covalent radii plus 0.1 Å, and hollows of different stacking aren't told apart. Wavenumbers are with the slab held still, so by the reduced mass the stretch of a bond to one of its atoms is too low, by up to about half where that atom is much the lighter. The layer is held still too, so the stretch of a heavy atom's bond to one of its light atoms can be several times too low. The layer's copies are spectators, and whatever the equation names is added to them. Every structure has that same count, which stay whole on the slab but are arranged anew, and its energy is taken against the layer alone, as its own search arranged it, which needn't be the lowest way. What is added can squeeze the spectators into the rest of a small cell, which can cost more than on a wide face at this coverage. Only a metal atom that is added, bare or in a complex, may bond to spectators, and not if one of its ligands is their like. Any other bond to one counts as another species, and so as another step. Whether such a layer would form, or last at a process's temperature, isn't tested here.", "the_layer_alone_in_rev-vdW-DF2": {"copies_by_their_bonds": {"N to 1 Si and 1 Ti": 5, "N to 1 Si": 2}}, "known_errors": ["Against 9 binding energies of H, O and small molecules on Ru, Rh and Ir, derived from measurements, the mean absolute error was 0.33 eV (29% of the mean size) in rev-vdW-DF2, 0.49 (43%) in r²SCAN+rVV10, 0.33 (29%) in optB88-vdW and 0.29 (25%) in RPBE. In rev-vdW-DF2, all of them were too strong. RPBE's error is mostly that of NH₃ and two alkanes, which it binds too weakly or not at all. In rev-vdW-DF2, 7 differences between them of over 0.2 eV (0.61 on average) were 25% off, and 100% had the right sign. So rev-vdW-DF2 missed our pass mark (0.2 eV and 25%, with differences under 50% off and 85% right in sign). Trends between faces are barely tested. No measured case had a halogen, a precursor or a large ligand, or was on Mo or a compound.", "In all 26 whole reactions that were checked against tabulated enthalpies (of metal halides, carbonyls and RuO₄), all four methods put the way from the gaseous precursor to the film too far uphill, by a mean 1.6 to 1.9 eV a molecule (47% to 57% of the mean size). Their spread doesn't show this error, and how it's shared among the steps is unknown.", "That check is of clean faces. Among spectators only two values were checked, water's binding among O on Ru and CO's barrier to burning among O on Rh (with 0.44 of a layer, against the measured 0.5), and the mean absolute error was 0.18 eV (20% of the mean size) in rev-vdW-DF2, 0.33 (37%) in r²SCAN+rVV10, 0.18 (21%) in optB88-vdW and 0.27 (30%) in RPBE. These are too few for a pass.", "A lower arrangement may exist. A fragment that is no step's reactant has seldom had such a start.", "Of 161 random states and tops on covered faces, a search twice as long from another seed found one lower by over 0.1 eV for 29 (18%), by 1.12 eV at most, and only a higher one for 25. It found one for 1 of the 2 that had none.", "In 14 random cases with no spin in the narrower cells, VASP's r²SCAN+rVV10 gave the saddles' heights over their two ends within 0.008 eV of this program's on average (1.0% of their mean size), and 0.04 eV at worst."], "search": "The learned potential PET-MAD relaxed 56 starts, and then 32 changes to the lowest. The starts brought the free molecule down onto the layer or into a hole in it, or took its poses from the clean face, so a lower form may lie behind a barrier. Some were set aside, as one of the slab's atoms left its site (1 start). Another learned potential relaxed the lowest again. DFT relaxed 4 of the proposed structures.", "reaction": "Ti(CH3)2Cp2(g) → Ti(CH3)2Cp2*", "its_energy_eV": {"covered": {"rev-vdW-DF2": -0.55, "r²SCAN+rVV10": -0.61, "optB88-vdW": -0.77, "RPBE": 0.33, "range": "1.10 eV, 195% of their mean size (0.22 eV without RPBE)", "signs": "differ, but only by RPBE's"}, "clean": {"rev-vdW-DF2": -0.67, "r²SCAN+rVV10": -0.7, "optB88-vdW": -0.81, "RPBE": 0.37}}, "rise_from_the_clean_face_eV": {"rev-vdW-DF2": 0.12, "r²SCAN+rVV10": 0.09, "optB88-vdW": 0.04, "RPBE": -0.04, "range": "0.16 eV, of values near zero (0.08 eV without RPBE)", "signs": "differ, but only by RPBE's"}, "in_rev-vdW-DF2": {"bonded": "it lies clear of the slab", "bonded_on_the_clean_face": "no bond to the slab", "bonds_to_the_slab_Å": "none, and the nearest contact is 3.67 Å", "own_bonds_Å": {"Ti1–C2": 2.17, "Ti1–C6": 2.17, "Ti1–C10": 2.38, "Ti1–C12": 2.42, "C10–C12": 1.42, "Ti1–C14": 2.43, "C12–C14": 1.42, "Ti1–C16": 2.41, "C14–C16": 1.42, "Ti1–C18": 2.38, "C10–C18": 1.42, "C16–C18": 1.42, "Ti1–C20": 2.39, "Ti1–C22": 2.39, "C20–C22": 1.42, "Ti1–C24": 2.41, "C22–C24": 1.42, "Ti1–C26": 2.42, "C24–C26": 1.42, "Ti1–C28": 2.42, "C20–C28": 1.42, "C26–C28": 1.42}, "bader_charge_e": -0.01, "bader_charges_e": {"Ti1": 1.71, "C2": -0.37, "C6": -0.37, "C10": -0.15, "C12": -0.11, "C14": -0.11, "C16": -0.11, "C18": -0.15, "C20": -0.15, "C22": -0.15, "C24": -0.12, "C26": -0.12, "C28": -0.11}, "work_function_eV": {"the_layer_alone": 3.21, "with_it": 3.4}, "wavenumbers_cm-1": "29 37 41 45 57 61 64 90 165 191 196 200 223 235 249 250 276 291 306 319 409 459 469 525 529 591 595 603 603 671 689 793 802 804 805 810 815 831 832 834 838 885 896 899 902 1008 1011 1013 1017 1052 1059 1061 1063 1108 1122 1134 1135 1251 1254 1365 1369 1372 1373 1393 1397 1401 1405 1433 1435 1436 1437 2919 2923 2997 2999 3007 3010 3132 3134 3135 3140 3148 3150 3155 3157 3164 3166", "to_the_nearest_spectators_Å": ["H5–H(l) 2.26", "H11–H(l) 2.34", "H21–H(l) 2.59"], "structure_Å": "Ti1 0.00 0.00 5.94; C2 1.78 -1.22 5.72; H3 2.37 -1.17 6.64; H4 1.49 -2.27 5.55; H5 2.43 -0.91 4.88; C6 -0.68 -1.11 7.68; H7 -0.82 -2.17 7.40; H8 0.09 -1.05 8.47; H9 -1.63 -0.75 8.10; C10 0.67 2.26 5.57; H11 0.67 2.67 4.56; C12 1.77 1.63 6.20; H13 2.74 1.43 5.76; C14 1.36 1.26 7.51; H15 1.96 0.70 8.23; C16 0.02 1.66 7.69; H17 -0.58 1.51 8.58; C18 -0.41 2.28 6.49; H19 -1.40 2.71 6.31; C20 -1.97 0.36 4.63; H21 -2.61 1.21 4.84; C22 -0.86 0.34 3.74; H23 -0.52 1.17 3.12; C24 -0.31 -0.96 3.76; H25 0.55 -1.29 3.19; C26 -1.07 -1.74 4.66; H27 -0.87 -2.78 4.93; C28 -2.10 -0.93 5.19; H29 -2.84 -1.24 5.93; H(l) 2.58 -0.27 2.72; H(l) -0.21 3.53 2.57; H(l) -3.98 2.58 3.12"}, "run_times": ["a search for a fragment's layers with the learned potential PET-MAD (222 atoms): 10,465 s on 16 vCPUs (Intel Xeon).", "anneals by molecular dynamics, and relaxations with a learned potential, and not DFT (159 atoms): 111 s on one shared H100.", "relaxations with a learned potential, and not DFT, 2 runs (159 to 188 atoms): 2 s each on one shared H100.", "rev-vdW-DF2 relaxation of a slab in our DFT code, 8 runs (159 to 188 atoms): 265 to 836 s each on 16 vCPUs (AMD EPYC, Intel Xeon).", "rev-vdW-DF2 single point on a slab in our DFT code, with a search for lower electronic states, 4 runs (159 to 188 atoms): 45 to 505 s each on 16 vCPUs (AMD EPYC, Intel Xeon).", "a search for a fragment's poses with the learned potential PET-MAD (125 atoms): 930 s on 16 vCPUs (AMD EPYC).", "a search for a fragment's poses among spectators with the learned potential PET-MAD (188 atoms): 947 s on 16 vCPUs (AMD EPYC).", "r²SCAN+rVV10 single point on a slab in our DFT code, with a search for lower electronic states, 2 runs (159 to 188 atoms): 150 to 279 s each on 16 vCPUs (AMD EPYC, Intel Xeon).", "optB88-vdW single point on a slab in our DFT code, with a search for lower electronic states, 2 runs (159 to 188 atoms): 61 to 100 s each on 16 vCPUs (AMD EPYC, Intel Xeon).", "RPBE single point on a slab in our DFT code, with a search for lower electronic states, 2 runs (159 to 188 atoms): 39 to 144 s each on 16 vCPUs (AMD EPYC, Intel Xeon).", "rev-vdW-DF2 force constants of an adsorbate by finite differences in our DFT code, 5 runs (188 atoms): 1,203 to 3,741 s each on 16 vCPUs (AMD EPYC, Intel Xeon)."]}